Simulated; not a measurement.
{"formula": "CsAgSrBr4", "space_group": "P2_1/m", "property": "relaxed structure and formation energy", "method": {"name": "r²SCAN+rVV10", "program": "dft"}, "notes": ["A learned potential took the relaxation's first steps, and DFT finished it. No distortion of lower symmetry was looked for, except any that an order of spins or orbitals brings, so the crystal may be unstable against one.", "The hull is built from a list of measured and predicted phases of these elements, in the same method. Most of those were relaxed by a learned potential and then loosely by DFT, which in a few left the potential's cell as it was.", "In our tests the cohesive energies of 22 transition metals missed by 0.4 eV per atom on average, and a compound carries its elements' errors in proportion.", "A label such as Br1 counts that element's sites, in the structure's order.", "The formation energy is relative to bcc Cs, fcc Ag, fcc Sr (ferromagnetic in r²SCAN+rVV10, unlike the real metal; the moments lower that metal by about 8 meV per Sr atom) and solid Br₂.", "Our list of phases has no other structure of this formula, so none was compared.", "r²SCAN+rVV10 puts Cu's and Ag's filled d levels too high, so such a compound's gap is typically 1 to 2 eV too narrow, and can close."], "values": {"formation_energy_eV_per_atom": -1.725, "energy_above_hull_meV_per_atom": 45, "cohesive_energy_eV_per_atom": 3.41, "band_gap_eV": 3.43, "gap_is_direct": false, "least_direct_gap_eV": 3.53, "density_g_per_cm3": 4.48, "volume_Å3_per_atom": 34.29, "magnetic_order": "none", "dimensions_of_bonding": 3, "is_polar": false, "nearest_neighbours_Å": {"Ag–Br": 2.6, "Sr–Br": 3.03, "Cs–Br": 3.42}, "neighbours": {"Cs": "9 Br at 3.42 to 4.22 Å and 1 Ag at 3.85 Å", "Ag": "4 Br (1 at 2.60, 1 at 2.64 and 2 at 2.69 Å) [AgBr₄ tetrahedron, angles 94 to 117°]", "Sr": "8 Br (6 at 3.03 to 3.17 and 2 at 4.01 Å) and 2 Ag at 3.58 and 3.89 Å [1 more Br at 4.62 Å]", "Br1": "1 Ag at 2.64 Å, 3 Sr (1 at 3.03 and 2 at 4.01 Å) and 1 Cs at 3.42 Å", "Br2": "1 Ag at 2.60 Å, 1 Sr at 3.17 Å and 4 Cs (1 at 3.64, 2 at 3.94 and 1 at 4.22 Å)", "Br3": "1 Ag at 2.69 Å, 2 Sr at 3.07 and 3.16 Å and 2 Cs at 3.67 and 3.86 Å"}, "lowest_mixture_of_other_formulas": [{"formula": "CsSr2Br5", "space_group": "P2_1/c", "share_of_atoms": 0.571, "formation_energy_eV_per_atom": -2.363, "structure_is_by_analogy": true}, {"formula": "CsAgBr2", "space_group": "Cmcm", "share_of_atoms": 0.286, "formation_energy_eV_per_atom": -1.254, "structure_is_from": "the Materials Project"}, {"formula": "AgBr", "space_group": "Fm-3m", "share_of_atoms": 0.143, "formation_energy_eV_per_atom": -0.436, "structure_is_from": "the Materials Project"}], "energy_above_that_mixture_meV_per_atom": 45}, "structure": {"cell": {"a": 7.099, "b": 7.381, "c": 9.803, "beta": 110.86}, "sites": [["Cs", "2e", 0.2164, 0.25, 0.0497], ["Ag", "2e", 0.7704, 0.25, 0.6833], ["Sr", "2e", 0.2313, 0.25, 0.5563], ["Br", "2e", 0.5364, 0.25, 0.4053], ["Br", "2e", 0.581, 0.25, 0.8663], ["Br", "4f", 0.0403, 0.5155, 0.7106]], "relaxed_in": "r²SCAN+rVV10", "before_relaxation": {"source": "a calculated one from the Alexandria database", "space_group": "P2_1/m", "cell": {"a": 7.392, "b": 7.659, "c": 9.998, "beta": 109.91}, "sites": [["Cs", "2e", 0.2401, 0.25, 0.0515], ["Ag", "2e", 0.7702, 0.25, 0.6762], ["Sr", "2e", 0.2223, 0.25, 0.5532], ["Br", "2e", 0.5221, 0.25, 0.4082], ["Br", "2e", 0.5627, 0.25, 0.8473], ["Br", "4f", 0.0307, 0.5117, 0.7055]]}}, "notes_on_the_results": {"notes": ["Through its 4 Br, Ag shares edges with 4 Sr. Through its 8 Br, Sr shares edges with 4 Ag and 4 Sr, and corners with 2 Sr. That count leaves out Cs.", "No moments survive from a start with parallel spins.", "The band gap is indirect, from the zone-boundary point k = (0.5, 0, 0) to Γ. The least direct gap lies at Γ. Here k is in the reciprocal axes of the conventional cell."], "on_the_method": {"known_error": "On compounds with a large volume per atom in our tests, it missed measured formation enthalpies by 0.06 eV per atom and volumes by 1.7% on average. Its competing phases and elements may have used any of our builds. Put on one zero, their energies agreed within 0.13 meV per atom in nine of ten, but about one magnetic run in fifty ended in another state."}}, "run_times": {"relaxation_and_ground_state": ["The learned potential PET-MAD, first guess at the structure, which DFT may not use (14 atoms): 14 s on 4 vCPUs (AMD EPYC).", "r²SCAN+rVV10 single point, 2 runs (14 atoms): 7 s (24 k-points, spin-polarised) and 13 s (90 k-points) on 16 vCPUs.", "r²SCAN+rVV10 relaxation (14 atoms, 24 k-points, 7 steps): 13 s on 16 vCPUs (Intel Xeon).", "r²SCAN+rVV10 single point with band energies, 2 runs (14 atoms, 24 k-points): 18 s (bands at 16 k-points) and 28 s (bands at 76 k-points) on 16 vCPUs.", "Together these used 22 vCPU-minutes."]}}